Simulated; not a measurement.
{"formula": "TaSe2", "space_group": "Fmm2", "property": "Bader charges", "method": {"name": "r²SCAN+rVV10, with Bader's analysis of the density", "program": "our DFT code", "known_error": "In our tests on over 100 crystals, our DFT code's and VASP's mean charges of an element differed by 0.01 e in the median, and by about 0.3 e at most, in perchlorates, where our DFT code's match a calculation with all the electrons."}, "notes": ["A Bader charge is not an oxidation state: in a salt it's usually smaller, and in an alloy it also counts how the atoms share the space.", "Our own script averages the atoms' charges, and gives any maximum of the density on a bond between two like atoms of a non-metal or metalloid to those atoms.", "The values leave out spin–orbit coupling.", "The remaining notes are on the crystal's structure and ground state.", "The magnetic orders were compared without spin–orbit coupling, which is strong on Ta, and can change which is lowest.", "r²SCAN+rVV10 can choose the wrong magnetic order, or give one to a crystal that really has none."], "caution": "The crystal's structure or ground state is in some doubt; see the notes after the results.", "structure": {"cell": {"a": 3.463, "b": 13.163, "c": 5.955}, "sites": [["Ta", "4a", 0, 0, 0], ["Se", "8c", 0, 0.1266, 0.3329]], "relaxed_in": "r²SCAN+rVV10", "starting_structure": "a calculated one from the Open Quantum Materials Database"}, "values": {"mean_charges_e": {"Ta": 1.64, "Se": -0.82}, "mean_basin_volumes_Å3": {"Ta": 13.9, "Se": 27.0}}, "ground_state": {"method": "r²SCAN+rVV10", "program": "our DFT code", "energy_above_hull_meV_per_atom": 0, "magnetic_order": "antiferromagnetic"}, "notes_on_the_results": {"notes": ["The remaining notes are on the crystal's structure and ground state.", "The crystal's relaxation moved far from the starting structure.", "The crystal's relaxation began in space group Cmm2 with 6 atoms in the primitive cell, and ended within 0.03 Å of the higher symmetry of space group Fmm2.", "Calculated moments can open a gap as narrow as this crystal's in one that is really a metal, as r²SCAN's do in TaSe₂, though a real gap may also be wider."]}, "run_times": {"this_property": ["Our DFT code, r²SCAN+rVV10 single point with Bader charges (12 atoms, 375 k-points, spin-polarised): 2.3 min on 16 vCPUs (Intel Xeon)."]}}